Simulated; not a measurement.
{"formula": "CuGaS2", "space_group": "I-42d", "property": "point defect", "of": {"defect": "Ga on S's site"}, "method": {"name": "HSE06 supercell at one k-point, with the atoms held where r²SCAN left them after a search in PBEsol, and corrected for its size", "program": "VASP 6.6.1, with our DFT code for the band gap and the permittivities, and pydefect 0.10.1 for the correction", "known_error": "This sort of defect wasn't checked systematically, but donors' levels deeper than 0.1 eV were 0.3 eV from measured ones on average, and anion vacancies' 0.5 eV."}, "notes": ["Charges from +3 to −3 were calculated, in a supercell of 48 atoms whose images lie 9.9 Å apart. There, at one mean-value k-point, away from Γ, VASP relaxed 19 defect structures with PBEsol, and then, with r²SCAN, the best at each charge that the defect held. A relaxation stops, often at its first step in the second functional, once it is predicted to gain under 4 meV more in the first or 8 meV in the second, and that gain is counted. One that runs out of steps may have up to 50 meV left. The size correction (after Kumagai and Oba) uses a static permittivity of 9.5 to 10.2 by axis.", "VASP then ran HSE06 on six of the defect's structures and on the perfect cell, with the atoms held. Those are the states that were stable in r²SCAN or might become so, and the hybrid hasn't tested any other charge. The valence-band top is the perfect cell's highest level, moved by r²SCAN's step from its k-point to the true top, and the gap of 2.1 eV is HSE06's by our DFT code.", "Only the nearest neighbours are listed, so longer bonds may be left out.", "The remaining notes are on the crystal's structure and ground state.", "r²SCAN puts Cu's and Ag's filled d levels too high, so such a compound's gap is typically 0.6 to 1.1 eV too narrow, and can close."], "values": {"host_band_gap_eV": 2.15, "stable_charges": [1, 0, -1], "transition_levels": [{"charges": "+1/0", "above_valence_band_eV": 0.89, "below_conduction_band_eV": 1.26}, {"charges": "0/-1", "above_valence_band_eV": 1.56, "below_conduction_band_eV": 0.59}]}, "structure": {"cell": {"a": 5.319, "c": 10.511}, "sites": [["Cu", "4a", 0, 0, 0], ["Ga", "4b", 0, 0, 0.5], ["S", "8d", 0.25, 0.25, 0.125]], "relaxed_in": "r²SCAN", "starting_structure": "a measured one from the Crystallography Open Database"}, "ground_state": {"method": "r²SCAN", "program": "our DFT code", "energy_above_hull_meV_per_atom": 0, "magnetic_order": "none"}, "notes_on_the_results": {"notes": ["As the Fermi level rises through the gap, the defect's charge goes from +1 to 0, then −1. (+1/0) lies 0.89 eV above the valence-band top and 1.26 eV below the conduction-band bottom. (0/−1) lies 1.56 eV above the valence-band top and 0.59 eV below the conduction-band bottom.", "Counting from the valence-band top, the study from r²SCAN's energies, in the same gap, has (+1/0) at 0.99 eV; (0/−1) at 1.59 eV.", "At a charge of −1, it has 2 Cu at 2.35 to 2.51 Å and 2 Ga at 2.41 Å, where S had 2 Cu at 2.29 Å and 2 Ga at 2.29 Å, and lies 0.4 Å off the site. At a charge of 0, with one unpaired electron and 44% of the atoms' spin on one Ga and one Cu, it has 2 Ga at 2.41 Å and 2 Cu at 2.44 to 2.54 Å, where S had 2 Cu at 2.29 Å and 2 Ga at 2.29 Å, and lies 0.3 Å off the site. At a charge of +1, it has 2 Ga at 2.44 Å and 2 Cu at 2.55 Å, where S had 2 Cu at 2.29 Å and 2 Ga at 2.29 Å."]}, "run_times": {"this_property": ["Our DFT code, r²SCAN single point (8 atoms, 75 k-points): 6 s on 4 vCPUs (AMD EPYC).", "Our DFT code, HSE06 single point (8 atoms, 5×5×5 k-mesh): 29 s on 16 vCPUs (AMD EPYC).", "Our DFT code, r²SCAN single point with band energies (8 atoms, 147 k-points, bands at 4 k-points): 5 s on 4 vCPUs (AMD EPYC).", "Our DFT code, r²SCAN DFPT Γ-point phonons, permittivity and Born charges with their ground state (8 atoms, 147 k-points, 147-point k-mesh for the density and further k-points of its own for the field's response): 31 s on 16 vCPUs (AMD EPYC).", "pydefect, finite-size charge corrections, 31 runs: 2 to 3 s each on 4 vCPUs, summing to 68 s.", "Its runs, timed or not, include those on the perfect crystal, and the semilocal search for the defect's structures."]}}